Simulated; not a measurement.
{"formula": "Cs3SnTe3", "space_group": "C2/c", "property": "band gap", "method": {"name": "HSE06, without phonons or spin–orbit coupling, but for the values that name the coupling", "program": "dft", "known_error": "In our tests on 150 semiconductors to which it gave 1 to 4 eV, HSE06 missed the measured gap by 0.3 eV on average, and was up to about 1 eV too narrow in ionic ones."}, "notes": ["HSE06's band edges were sought on its k-mesh, at points where the ground state's bands lie at or near their edges, and where its own levels pointed to a narrower gap. So a place that symmetry doesn't fix is usually taken from those bands, and is only rough.", "The change that spin–orbit coupling makes to the gap is from HSE06 made self-consistent with it.", "In our tests on 16 gaps under 4 eV, HSE06 with the coupling was 0.2 eV narrower than measured on average, and it can be 1 eV narrower in an ionic crystal.", "Coordinates of k are in the reciprocal axes of the conventional cell."], "values": {"band_gap_eV": 1.87, "gap_type": "direct", "valence_top_at": "near k = (0.92, 0, 0.35)", "conduction_bottom_at": "near k = (0.92, 0, 0.35)", "least_direct_gap_eV": 1.87, "band_gap_with_spin_orbit_eV": 1.78, "least_direct_gap_with_spin_orbit_eV": 1.78}, "structure": {"cell": {"a": 17.505, "b": 14.357, "c": 10.26, "beta": 97.15}, "sites": [["Cs", "4e", 0, 0.0874, 0.25], ["Cs", "4e", 0, 0.3906, 0.25], ["Cs", "8f", 0.092, 0.3122, 0.6342], ["Cs", "8f", 0.2133, 0.0282, 0.6825], ["Sn", "8f", 0.1762, 0.259, 0.0474], ["Te", "8f", 0.0769, 0.1303, 0.9223], ["Te", "8f", 0.1201, 0.4354, 0.9801], ["Te", "8f", 0.1882, 0.232, 0.3168]], "relaxed_in": "r²SCAN+rVV10", "starting_structure": "a measured one from the Crystallography Open Database"}, "ground_state": {"method": "r²SCAN+rVV10", "program": "dft", "energy_above_hull_meV_per_atom": 0, "band_gap_eV": 1.48, "band_gap_with_spin_orbit_eV": 1.41, "magnetic_order": "none"}, "run_times": {"this_property": ["HSE06 single point with band energies, 2 runs (28 atoms, 4 k-points): 29 s (bands at 3 k-points) and 45 s (bands at 6 k-points) on 32 vCPUs (AMD EPYC).", "HSE06+SOC single point with band energies (28 atoms, 4 k-points, bands at 3 k-points): 5.5 min on 32 vCPUs (AMD EPYC).", "Together these used 3.6 vCPU-hours."]}}